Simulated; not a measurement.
{"formula": "Y6BiAs3P2", "space_group": "C2/m", "property": "orbital make-up of the electronic states", "method": {"name": "r²SCAN+rVV10, with Löwdin's projections of the states", "program": "our DFT code", "known_error": "In our tests on 61 crystals, our DFT code and VASP agreed within 0.05 eV on a centre and 1 point on a share nine times in ten, but another choice of orbitals often changes a share by 10 to 60% of itself, and typically moves a centre by 0.1 eV, or by 0.3 for an early metal's d and 0.7 for a metal's p."}, "notes": ["Our DFT code projects the states on free atoms' orbitals, made orthogonal by Löwdin's method, and our own script averages over energy, so counts and shares are approximate.", "A shell's centre is the mean energy of the middle 80% of its filled states, over all its element's atoms, and its marks are the means around their 10% and 90% points. Its count includes its share of the bonds, so a formally empty shell has one too.", "Energies are from the Fermi level, and states are counted down to −17 eV. A shell may have gaps between its marks, so its centre is a mean and needn't be a level. Weight in a distant band can pull a mark far out, and the centre too.", "Densities of states are of both spins, and are converged to about 5%, except beside narrow peaks and in dips. Those at the Fermi level are averaged over about 0.1 eV, so beside a steep edge they take in its tail.", "The rest of the states lies in shells that aren't named, such as most elements' outer s, or in no orbital, as between the atoms. Most metals' empty p shells aren't projected on, so their neighbours' counts and shares take in part of that weight.", "The d shell of Y is wide enough to take in part of the neighbours' states, so its weight in the filled states and at the Fermi level can be too high.", "These states are calculated without spin–orbit coupling, which would split Bi 6p."], "structure": {"cell": {"a": 17.982, "b": 4.119, "c": 8.293, "beta": 103.09}, "sites": [["Y", "4i", 0.1695, 0, 0.5803], ["Y", "4i", 0.1738, 0, 0.0929], ["Y", "4i", 0.4969, 0, 0.7324], ["Bi", "2a", 0, 0, 0], ["As", "2c", 0, 0, 0.5], ["As", "4i", 0.3353, 0, 0.1686], ["P", "4i", 0.3318, 0, 0.6637]], "relaxed_in": "r²SCAN+rVV10", "starting_structure": "a calculated one from the Alexandria database"}, "values": {"filled_shells": {"Y 4d": {"electrons_per_atom": 1.9, "centre_eV": null, "lower_mark_eV": null, "upper_mark_eV": -1.2}, "Bi 6s": {"electrons_per_atom": 1.5, "centre_eV": -10.69, "lower_mark_eV": -11.2, "upper_mark_eV": -9.8}, "Bi 6p": {"electrons_per_atom": 3.8, "centre_eV": -2.02, "lower_mark_eV": -3.7, "upper_mark_eV": -0.8}, "As 4s": {"electrons_per_atom": 1.5, "centre_eV": -10.43, "lower_mark_eV": -10.9, "upper_mark_eV": -9.8}, "As 4p": {"electrons_per_atom": 4.0, "centre_eV": -2.36, "lower_mark_eV": -3.7, "upper_mark_eV": -1.2}, "P 3p": {"electrons_per_atom": 4.0, "centre_eV": -2.42, "lower_mark_eV": -3.6, "upper_mark_eV": -1.4}}, "states_at_the_fermi_level_per_eV_per_atom": 0.1, "mean_states_per_eV_per_atom_in_ranges_from_the_fermi_level": {"−1.5 to 0 eV": 0.36, "−0.3 to 0 eV": 0.096, "0 to 0.3 eV": 0.093, "0 to 1.5 eV": 0.21}, "shares_at_the_fermi_level_percent": {"Y 4d": 56, "As 4p": 18, "Bi 6p": 14, "P 3p": 9, "the rest": 3}, "states_at_the_fermi_level_per_eV_per_atom_of_its_element": {"Y 4d": 0.12, "Bi 6s": 0.0, "Bi 6p": 0.17, "As 4s": 0.0, "As 4p": 0.076, "P 3p": 0.058}}, "ground_state": {"method": "r²SCAN+rVV10", "program": "our DFT code", "energy_above_hull_meV_per_atom": 41, "magnetic_order": "none"}, "notes_on_the_results": {"notes": ["Part of Y 4d lies far down, among the s bands, which pull its lower mark down to −8.8 eV, and can pull its centre too, which comes out at −2.80 eV, so neither is given as a value.", "Within 1.5 eV of the Fermi level the density of states, per eV and atom and averaged over about 0.1 eV, is highest (0.78) at the lower end of that range. Within 1.5 eV of the Fermi level it is lowest (0.090) at −0.05 eV."]}, "run_times": {"this_property": ["Our DFT code, r²SCAN+rVV10 single point with density of states (12 atoms, 405 k-points, 2,048-point k-mesh for the density of states): 73 s on 16 vCPUs (AMD EPYC)."]}}